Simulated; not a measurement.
{"formula": "Ti2RhIrAs2", "space_group": "Pm", "property": "doping limits", "method": {"name": "r²SCAN supercells of the charged native defects, at one k-point, corrected for their size, and set against HSE06's band edges", "program": "VASP 6.6.1, with our DFT code for the band edges and the permittivity, and pydefect 0.10.1 for the correction", "known_error": "Where two crystals' limits differed by 0.75 eV or more, the one with the lower value had reached the higher measured carrier density in 26 of 26 p-type pairs, mostly against three oxides, and 36 of 47 n-type ones, and in wide gaps the limits can be too hopeful by 0.7 eV or more."}, "notes": ["A limit is the Fermi level at which the first of these native defects costs nothing, and says nothing of whether a dopant dissolves or is shallow.", "The remaining notes are on the crystal's structure and ground state.", "The gap in r²SCAN is typically 20 to 30% too narrow, by our tests."], "values": {"host_band_gap_eV": 1.73, "p_type_limit_above_valence_band_eV": -0.19, "n_type_limit_below_conduction_band_eV": 0.27, "growth_for_these_limits": "the best for each doping"}, "structure": {"cell": {"a": 7.2, "b": 4.158, "c": 13.784, "beta": 100.03}, "sites": [["Ti", "1a", 0, 0, 0], ["Ti", "1a", 0.2481, 0, 0.7498], ["Ti", "1a", 0.4985, 0, 0.5006], ["Ti", "1a", 0.7496, 0, 0.2486], ["Ti", "1b", 0.0017, 0.5, 0.5008], ["Ti", "1b", 0.2491, 0.5, 0.2484], ["Ti", "1b", 0.4999, 0.5, 0.0008], ["Ti", "1b", 0.7517, 0.5, 0.751], ["Rh", "1a", 0.187, 0, 0.5628], ["Rh", "1a", 0.6875, 0, 0.0615], ["Rh", "1a", 0.9373, 0, 0.8132], ["Rh", "1b", 0.1865, 0.5, 0.0616], ["Ir", "1a", 0.4375, 0, 0.3124], ["Ir", "1b", 0.4377, 0.5, 0.813], ["Ir", "1b", 0.688, 0.5, 0.5627], ["Ir", "1b", 0.9373, 0.5, 0.3127], ["As", "1a", 0.1251, 0, 0.3755], ["As", "1a", 0.3745, 0, 0.1239], ["As", "1a", 0.6256, 0, 0.8752], ["As", "1a", 0.8759, 0, 0.6259], ["As", "1b", 0.1239, 0.5, 0.875], ["As", "1b", 0.374, 0.5, 0.625], ["As", "1b", 0.6247, 0.5, 0.375], ["As", "1b", 0.8744, 0.5, 0.1241]], "relaxed_in": "r²SCAN", "starting_structure": "a calculated one from the Open Quantum Materials Database"}, "ground_state": {"method": "r²SCAN", "program": "our DFT code", "energy_above_hull_meV_per_atom": 0, "magnetic_order": "none"}, "notes_on_the_results": {"notes": ["The limits are from vacancies of Ti, Rh, Ir and As; interstitial Ti, Rh, Ir and As; the antisites Ti on Rh, Ti on Ir, Ti on As, Rh on Ti, Rh on Ir, Rh on As, Ir on Ti, Ir on Rh, Ir on As, As on Ti, As on Rh and As on Ir. Of the sites of Ti, Rh, Ir and As, only three each were calculated. Net charges are in brackets, with any spin. The elements' usual charges are no guide here, so each is taken with its electrons paired at growing charges of both signs, up to one that is too great for it, and beyond 4 only as far as its ions' full charges lead. Unpaired electrons are tried where one of those states has a level for them. A listed state needn't be the defect's stable one anywhere in the gap, and at a high charge may include carriers that the host traps beside it. A defect that rebuilds its bonds in a way that wasn't calculated may cost less, which would make a limit too hopeful. The supercell has 96 atoms, and its images lie 11.0 Å apart. There, at one mean-value k-point, away from Γ, VASP relaxed 545 defect structures with PBEsol, and then, with r²SCAN, each defect's best at each charge that it held. A relaxation stops, often at its first step in the second functional, once it is predicted to gain under 4 meV more in the first or 8 meV in the second, and that gain is counted. One that runs out of steps may have up to 50 meV left. The size correction (after Kumagai and Oba) uses a static permittivity of 24.", "Aligned by the mean electrostatic potential, HSE06's valence-band top lies 0.23 eV below r²SCAN's, and its conduction-band bottom 0.38 eV above r²SCAN's, whose gap is 1.12 eV with the supercell's settings. These values leave out spin–orbit coupling, which narrows the ground state's gap by 0.10 eV. The chemical potentials are bounded by the crystal's competing phases, calculated in our DFT code with r²SCAN at 0 K. Any lower form of its own formula is ignored.", "p-type limit: −0.19 eV, counted from the valence-band top into the gap, and so inside the band. Only with the Fermi level there would interstitial Ti (4+) and interstitial Rh (3+) cost nothing. By HSE06's edges that is too near the edge to tell whether p-type doping is hindered. This is in the growth that favours p-type doping most, with chemical potentials, counted from the elements at 0 K, of −1.74 eV for Ti, −0.79 eV for Rh, −0.65 eV for Ir and −0.51 eV for As, in equilibrium with solid TiIrAs (structure by analogy), solid Ti₃Rh₂IrAs₃ from our own calculations and solid IrAs₂ from the Materials Project.", "In that growth, with the Fermi level at the valence-band top, the formation energies, in the order in which the donors would pin it, are 0.76 eV for interstitial Ti (4+), 0.57 eV for interstitial Rh (3+), 0.89 eV for interstitial Ti (3+, spin 1/2), 0.97 eV for interstitial Ir (3+), 1.38 eV for As on Ti (3+), 1.88 eV for Ti on Ir (4+, spin 1/2), 1.09 eV for interstitial Rh (2+, spin 1/2), 1.16 eV for As on Ti (2+, spin 1/2), 1.78 eV for Rh on Ti (3+, spin 1), 2.48 eV for Ir on Ti (4+, spin 1/2), 1.92 eV for Ir on Ti (3+, spin 1), 1.28 eV for interstitial Ti (2+, spin 1), 1.30 eV for the Ti vacancy (2+), 1.98 eV for Ti on Ir (3+, spin 1), 2.14 eV for interstitial As (3+), 1.58 eV for Rh on Ti (2+, spin 1/2), 3.27 eV for As on Rh (4+), 3.31 eV for Ir on As (4+), 3.35 eV for As on Ir (4+), 0.85 eV for the Rh vacancy (+), 1.71 eV for interstitial Ir (2+, spin 1/2), 0.87 eV for the Ir vacancy (+), 3.64 eV for Rh on As (4+), 1.85 eV for Ir on Ti (2+, spin 1/2), 1.01 eV for As on Ti (+), 3.12 eV for As on Rh (3+, spin 1/2), 3.23 eV for As on Ir (3+, spin 1/2), 3.26 eV for Ir on As (3+, spin 1/2), 2.39 eV for Ti on Rh (2+, spin 3/2), 3.64 eV for Ti on As (3+), 2.49 eV for Ti on Ir (2+, spin 3/2), 2.81 eV for interstitial As (2+, spin 1/2), 4.35 eV for Ti on Rh (3+), 1.51 eV for Rh on Ti (+), 3.22 eV for Ti on As (2+, spin 3/2), 3.25 eV for Ir on As (2+, spin 1), 3.30 eV for As on Rh (2+), 3.38 eV for Rh on As (2+, spin 1), 3.40 eV for As on Ir (2+), 1.71 eV for the Ti vacancy (+, spin 1/2), 1.76 eV for interstitial Rh (+, spin 1), 1.89 eV for interstitial Ti (+, spin 3/2), 2.16 eV for Ir on Ti (+), 2.56 eV for interstitial Ir (+), 3.17 eV for Ti on As (+, spin 1), 3.34 eV for interstitial As (+), 3.52 eV for Ir on As (+, spin 1/2), 3.59 eV for Rh on As (+, spin 1/2), 3.61 eV for the As vacancy (+), 3.89 eV for As on Rh (+, spin 1/2), 4.02 eV for As on Ir (+, spin 1/2), 4.27 eV for Ti on Ir (+, spin 2) and 4.28 eV for Ti on Rh (+, spin 2). Where a defect costs more at a greater charge, by these energies it never takes that charge with the Fermi level in the gap. Interstitial Ti (4+) has 4 As at 2.63 Å, 4 Ti at 2.70 Å, 4 Ir at 2.88 to 2.91 Å and 2 Rh at 2.90 Å.", "n-type limit: 0.27 eV, counted from the conduction-band bottom into the gap. With the Fermi level there, the Ti vacancy (4−) costs nothing. By HSE06's edges that is too near the edge to tell whether n-type doping is hindered. This is in the growth that favours n-type doping most, with chemical potentials, counted from the elements at 0 K, of −1.13 eV for Ti, −0.92 eV for Rh, −0.78 eV for Ir and −0.99 eV for As, in equilibrium with solid TiIrAs (structure by analogy), solid Ti₃Rh₂IrAs₃ from our own calculations, solid TiAs from the Materials Project and solid TiIr from OQMD. The limit depends on how stable solid Ti₃Rh₂IrAs₃ and solid TiIr really are, for which only a predicted structure was used.", "In that growth, with the Fermi level at the conduction-band bottom, the formation energies, in the order in which the acceptors would pin it, are −1.10 eV for the Ti vacancy (4−), −0.22 eV for the Ti vacancy (3−, spin 1/2), 0.45 eV for Ir on As (5−, spin 1/2), 0.63 eV for Rh on As (5−, spin 1/2), 0.61 eV for Ir on As (4−, spin 1), 0.71 eV for Rh on As (4−, spin 1), 0.72 eV for the Ir vacancy (3−), 1.04 eV for Rh on Ti (4−, spin 1/2), 0.94 eV for Ir on As (3−, spin 3/2), 1.27 eV for the As vacancy (4−, spin 1/2), 0.99 eV for Rh on As (3−, spin 3/2), 0.71 eV for the Ti vacancy (2−, spin 1), 1.60 eV for Ti on Ir (4−, spin 1/2), 1.62 eV for Ti on Rh (4−, spin 1/2), 0.81 eV for the Ir vacancy (2−, spin 1/2), 0.81 eV for the Rh vacancy (2−, spin 1/2), 1.69 eV for Ir on Ti (4−, spin 1/2), 1.37 eV for Ti on As (3−, spin 1), 1.49 eV for the Rh vacancy (3−), 1.61 eV for the As vacancy (3−, spin 1), 1.61 eV for Rh on Ti (3−), 1.66 eV for Ti on Rh (3−, spin 1), 1.67 eV for Ti on Ir (3−, spin 1), 3.67 eV for As on Ir (6−), 3.78 eV for As on Rh (6−), 2.01 eV for As on Ti (3−), 0.70 eV for Ti on As (−), 3.56 eV for As on Ir (5−, spin 1/2), 3.61 eV for As on Rh (5−, spin 1/2), 2.16 eV for Ir on Ti (3−), 1.59 eV for Ti on As (2−, spin 1/2), 1.62 eV for Ir on As (2−, spin 1), 1.66 eV for Rh on As (2−, spin 1), 3.56 eV for As on Rh (4−), 3.57 eV for As on Ir (4−), 0.95 eV for the Rh vacancy (−, spin 1), 0.95 eV for the Ir vacancy (−, spin 1), 2.08 eV for the As vacancy (2−, spin 3/2), 2.09 eV for Ti on Rh (2−, spin 3/2), 2.09 eV for Ti on Ir (2−, spin 3/2), 2.11 eV for interstitial Ti (2−), 2.16 eV for Rh on Ti (2−, spin 1/2), 3.73 eV for As on Ir (3−, spin 3/2), 3.75 eV for As on Rh (3−, spin 1/2), 2.58 eV for As on Ti (2−, spin 1/2), 1.41 eV for As on Ti (−), 2.93 eV for Ir on Ti (2−, spin 1/2), 1.73 eV for the Ti vacancy (−, spin 3/2), 3.93 eV for As on Ir (2−, spin 1), 4.00 eV for As on Rh (2−), 4.35 eV for interstitial As (2−, spin 1/2), 2.33 eV for interstitial Ti (−, spin 1/2), 2.41 eV for interstitial Rh (−), 2.43 eV for Ir on As (−, spin 1/2), 2.46 eV for Rh on As (−, spin 1/2), 2.72 eV for Rh on Ti (−), 2.86 eV for Ti on Rh (−, spin 2), 2.86 eV for Ti on Ir (−, spin 2), 2.92 eV for the As vacancy (−, spin 1), 3.34 eV for Ir on Ti (−), 3.38 eV for interstitial Ir (−), 4.27 eV for As on Ir (−, spin 1/2), 4.31 eV for As on Rh (−, spin 1/2) and 4.62 eV for interstitial As (−). Where a defect costs more at a greater charge, by these energies it never takes that charge with the Fermi level in the gap. For a lower form of interstitial As (−) there is only a rough estimate from PBEsol, by which it would pin the Fermi level later. Around the Ti vacancy (4−), its 4 nearest Rh (at first 2.54 Å away) move about 0.15 Å outwards, and its 6 nearest As (at first 2.93 Å away) move about 0.05 Å inwards.", "The Ti vacancy (4+), the Ti vacancy (3+), the Rh vacancy (3+), the Rh vacancy (2+), the Ir vacancy (3+), the Ir vacancy (2+), the As vacancy (3+), the As vacancy (2+), Ti on As (5+), Ti on As (4+), Rh on Ti (4+), Rh on Ir (2+), Rh on Ir (+), Rh on As (6+), Rh on As (3+), Rh on As (5+), Ir on Rh (2+), Ir on Rh (+), Ir on As (6+) and Ir on As (5+) are left out, since each doesn't hold that charge here, and takes electrons from the valence band or from distant atoms. Interstitial Ti (4−), interstitial Ti (3−), interstitial Rh (3−), interstitial Rh (2−), interstitial Ir (3−), interstitial Ir (2−), interstitial As (3−), Ti on As (4−), Rh on Ir (2−), Rh on Ir (−), Ir on Rh (2−), Ir on Rh (−), As on Ti (5−) and As on Ti (4−) are left out, since each doesn't hold that charge here, and gives electrons to the conduction band or to distant atoms. Whether a defect holds a charge was tested only in PBEsol or r²SCAN, so a state that is left out might be held with the Fermi level between r²SCAN's band edge and HSE06's. Both limits lie beyond r²SCAN's own band edges, so such a state could pin the Fermi level sooner. A hole or an electron in a wide orbital that is made of a band's own states is taken to move with that band's edge from r²SCAN to HSE06. The formation energies above include that change, which is 0.23 eV for Ti on Rh (+, spin 2), 0.23 eV for Ti on Ir (+, spin 2), 0.23 eV for Ti on Ir (4+, spin 1/2), 0.45 eV for Ti on As (+, spin 1), 0.91 eV for Ti on As (3+), 0.68 eV for Ti on As (2+, spin 3/2), 0.45 eV for Rh on Ti (3+, spin 1), 0.23 eV for Rh on Ti (2+, spin 1/2), 0.23 eV for Ir on Ti (3+, spin 1), 0.68 eV for Ir on Ti (4+, spin 1/2), 0.45 eV for As on Ti (3+), 0.23 eV for As on Ti (2+, spin 1/2), 0.45 eV for As on Rh (4+), 0.45 eV for As on Ir (4+), 1.52 eV for the Rh vacancy (3−), 0.38 eV for the Rh vacancy (2−, spin 1/2), 0.76 eV for the Ir vacancy (3−) and 0.38 eV for the Ir vacancy (2−, spin 1/2)."]}, "run_times": {"this_property": ["Our DFT code, r²SCAN single point (24 atoms, 30 k-points): 29 s on 4 vCPUs (AMD EPYC).", "Our DFT code, HSE06 single point with band energies (24 atoms, 40 k-points, bands at 4 k-points): 4.5 min on 32 vCPUs (AMD EPYC).", "Our DFT code, r²SCAN single point with band energies (24 atoms, 48 k-points, bands at 4 k-points): 16 s on 16 vCPUs (AMD EPYC).", "Our DFT code, r²SCAN DFPT Γ-point phonons, permittivity and Born charges with their ground state (24 atoms, 70 k-points, further k-points of its own for the field's response): 5.5 min on 16 vCPUs (AMD EPYC).", "pydefect, finite-size charge corrections, 721 runs: 2 to 4 s each on 4 vCPUs, summing to 34 min.", "Its runs, timed or not, include those on the perfect crystal, and any on an element, but not those behind its hull of competing phases."]}}